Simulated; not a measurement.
{"material": "amorphous Ga₀.₇Ta₀.₃O₁.₈ on InP", "family": "amorphous insulators on silicon, germanium and other cubic channels", "design": {"channel": "InP", "host": "Ga", "guest": "Ta", "share": 0.3, "nitrogen": 0}, "what": "one cell of amorphous Ga₀.₇Ta₀.₃O₁.₈", "formula": "Ga28Ta12O72", "method": "Quenched from the melt with the learned potential PET-MAD, which also gave the vibrations, and relaxed with its cell in r²SCAN (our DFT code). The gap with vibrations is from one snapshot, so its difference from the gap at rest is noisy. A gap is at Γ. It passes over one filled level for every 20 anions, and up to as many empty ones that are spread over fewer than ten atoms. The optical permittivity is from r²SCAN in VASP.", "check_against_measurements": {"summary": "This method failed its check, against internal photoemission from one group on 12 channels and photoemission from seven groups on silicon. Between channels, a change in the insulator's conduction edge over the channel's valence edge was 0.68 eV off (root mean square), where 0.5 was allowed and predicting no change gives 0.70. A change of insulator was 0.69 eV off for electrons, against 0.64, and 0.87 for holes, against 0.92. Without silica, both were about twice as far off as predicting no change. Against internal photoemission, the conduction edges of insulators other than silica lay 0.5 eV too low on silicon, on average, and 0.5 eV too high on germanium. Barriers for holes were 0.7 eV too high on average, and Al₂O₃'s and HfO₂'s on silicon 0.9 to 2.3 eV too high. Nine of the alloy channels weren't compared, SiGe among them. The channel's gap, which the barrier for electrons subtracts, is unchecked, as are the density, the permittivity and the bonds.", "properties": {}}, "caveats": ["By our own rule, a cell is partly crystallised if its cations' strongest Bragg peak is over half a perfect crystal's. Glassy ones have 0.15 to 0.4 of it, and some lie between.", "The hybrid's gaps of these glasses can miss those of real films by about 2 eV either way. Silica's is 9.9 eV against a measured 8.9 (Afanas'ev and Stesmans, 2000)."], "quench_ps": 14.1, "partly_crystallised": false, "density_g_cm3": 5.893, "optical_permittivity_zz": 3.553, "gap_ev": {"r2scan": 3.563, "hse06": 4.724, "dielectric_dependent_pbe0": 5.789, "dielectric_dependent_pbe0_with_vibrations": 5.68}, "cations": {"Ga": {"anions_around": 4.429, "median_bond_angstrom": 1.887}, "Ta": {"anions_around": 5.75, "median_bond_angstrom": 1.973}}, "largest_force_left_ev_angstrom": 0.039, "structure_from_learned_potential": {"lattice_angstrom": [[11.448, 0.0, 0.0], [0.0, 11.448, 0.0], [0.0, 0.0, 11.448]], "sites_fractional": [["O", 0.0917, 0.16, 0.1572], ["O", 0.0864, 0.4848, 0.2188], ["O", 0.8485, 0.9476, 0.6519], ["Ga", 0.1196, 0.3912, 0.6206], ["Ga", 0.5084, 0.1421, 0.7959], ["O", 0.4285, 0.6018, 0.819], ["O", 0.2762, 0.0094, 0.047], ["Ga", 0.5571, 0.5235, 0.8739], ["Ga", 0.2054, 0.7434, 0.8053], ["O", 0.4884, 0.3549, 0.411], ["Ga", 0.8876, 0.2873, 0.5108], ["O", 0.2504, 0.6983, 0.1854], ["O", 0.352, 0.5158, 0.1956], ["Ga", 0.7613, 0.3307, 0.9643], ["Ga", 0.4836, 0.959, 0.9775], ["Ga", 0.573, 0.1452, 0.1122], ["Ta", 0.8877, 0.7964, 0.6932], ["O", 0.0173, 0.4851, 0.9698], ["Ga", 0.4046, 0.6497, 0.6665], ["O", 0.1934, 0.176, 0.3485], ["O", 0.6224, 0.3725, 0.8882], ["O", 0.6433, 0.0356, 0.5069], ["Ta", 0.639, 0.4371, 0.3849], ["Ga", 0.4719, 0.2093, 0.3267], ["O", 0.6149, 0.0254, 0.7463], ["O", 0.8909, 0.6785, 0.4008], ["O", 0.0031, 0.3078, 0.3997], ["Ga", 0.3431, 0.4138, 0.4831], ["O", 0.1896, 0.3896, 0.7692], ["O", 0.4855, 0.5207, 0.0303], ["O", 0.3692, 0.5492, 0.5514], ["O", 0.1328, 0.6835, 0.3652], ["O", 0.9941, 0.2865, 0.6408], ["O", 0.4812, 0.7301, 0.1194], ["O", 0.9012, 0.7746, 0.8598], ["Ta", 0.7516, 0.0621, 0.3664], ["Ga", 0.5494, 0.845, 0.2236], ["O", 0.7478, 0.3703, 0.5535], ["O", 0.5391, 0.7387, 0.6372], ["O", 0.4395, 0.9449, 0.6157], ["O", 0.6354, 0.5151, 0.7183], ["Ga", 0.1282, 0.7962, 0.2415], ["O", 0.5179, 0.1173, 0.956], ["O", 0.8904, 0.2205, 0.9463], ["O", 0.7635, 0.9016, 0.3413], ["O", 0.6165, 0.1371, 0.2938], ["Ta", 0.7407, 0.7741, 0.9308], ["Ga", 0.2173, 0.5624, 0.2864], ["O", 0.8496, 0.1188, 0.2498], ["O", 0.024, 0.7703, 0.6058], ["Ta", 0.1062, 0.3123, 0.2756], ["O", 0.2544, 0.3024, 0.5659], ["O", 0.9617, 0.3278, 0.1716], ["O", 0.8053, 0.8506, 0.0663], ["O", 0.4219, 0.9179, 0.8333], ["Ga", 0.6623, 0.6375, 0.6148], ["Ga", 0.7378, 0.0634, 0.6414], ["O", 0.488, 0.2855, 0.1639], ["Ga", 0.9351, 0.2541, 0.7904], ["O", 0.6782, 0.6242, 0.9721], ["O", 0.8952, 0.6435, 0.1604], ["Ta", 0.3008, 0.9595, 0.7046], ["O", 0.8147, 0.6728, 0.6178], ["O", 0.6017, 0.8532, 0.9427], ["O", 0.2011, 0.9356, 0.2736], ["O", 0.3505, 0.3029, 0.9417], ["O", 0.3412, 0.1254, 0.7681], ["O", 0.0577, 0.5093, 0.5431], ["O", 0.4145, 0.13, 0.4593], ["O", 0.2278, 0.42, 0.3685], ["Ga", 0.6025, 0.6088, 0.1243], ["Ga", 0.5576, 0.872, 0.7374], ["Ga", 0.0324, 0.6547, 0.4933], ["Ta", 0.8351, 0.7568, 0.2765], ["O", 0.7675, 0.344, 0.3359], ["O", 0.1152, 0.6229, 0.7891], ["Ga", 0.0248, 0.1602, 0.0085], ["Ta", 0.3444, 0.646, 0.0602], ["O", 0.5574, 0.2604, 0.7002], ["Ga", 0.1503, 0.5015, 0.8789], ["O", 0.6723, 0.7288, 0.2235], ["Ga", 0.4936, 0.9852, 0.4705], ["O", 0.4876, 0.8745, 0.3621], ["O", 0.8351, 0.135, 0.4915], ["O", 0.2595, 0.512, 0.9961], ["Ga", 0.1705, 0.9099, 0.9788], ["Ta", 0.9497, 0.4947, 0.1123], ["O", 0.2144, 0.0344, 0.5886], ["Ga", 0.8113, 0.2685, 0.2007], ["O", 0.8309, 0.386, 0.8132], ["O", 0.3883, 0.1063, 0.2336], ["O", 0.246, 0.3086, 0.1602], ["O", 0.2803, 0.7563, 0.9541], ["O", 0.5457, 0.977, 0.1273], ["O", 0.7873, 0.1971, 0.719], ["O", 0.6137, 0.5004, 0.2419], ["Ta", 0.3715, 0.3786, 0.086], ["O", 0.0904, 0.8038, 0.0728], ["O", 0.2985, 0.7786, 0.6799], ["O", 0.7087, 0.8001, 0.7662], ["Ga", 0.9553, 0.8902, 0.0823], ["Ga", 0.2577, 0.1555, 0.4957], ["Ga", 0.2477, 0.2473, 0.8317], ["O", 0.1734, 0.9077, 0.8161], ["O", 0.7089, 0.2263, 0.0842], ["O", 0.0236, 0.0008, 0.9927], ["Ta", 0.6939, 0.3514, 0.7141], ["O", 0.6423, 0.5708, 0.47], ["O", 0.9684, 0.8575, 0.2471], ["O", 0.0969, 0.2025, 0.8682], ["O", 0.7983, 0.4363, 0.0819], ["Ta", 0.2366, 0.0724, 0.2003]]}, "structure_after_r2scan": {"lattice_angstrom": [[11.487, 0.318, -0.285], [0.318, 11.418, -0.14], [-0.285, -0.14, 11.351]], "sites_fractional": [["O", 0.0956, 0.1541, 0.1448], ["O", 0.0851, 0.4862, 0.2187], ["O", 0.8408, 0.9385, 0.6671], ["Ga", 0.1094, 0.3883, 0.6145], ["Ga", 0.4989, 0.1438, 0.7962], ["O", 0.411, 0.6067, 0.7939], ["O", 0.2947, 0.9953, 0.0452], ["Ga", 0.5434, 0.5285, 0.8728], ["Ga", 0.2688, 0.7113, 0.8094], ["O", 0.4889, 0.3555, 0.4134], ["Ga", 0.8805, 0.2894, 0.4963], ["O", 0.2508, 0.6972, 0.2039], ["O", 0.3508, 0.5077, 0.2062], ["Ga", 0.7572, 0.3348, 0.9659], ["Ga", 0.461, 0.9671, 0.9877], ["Ga", 0.5812, 0.1489, 0.1102], ["Ta", 0.8921, 0.7902, 0.7101], ["O", 0.0142, 0.4799, 0.9605], ["Ga", 0.4133, 0.6558, 0.6337], ["O", 0.1956, 0.1725, 0.345], ["O", 0.6133, 0.3742, 0.8858], ["O", 0.6502, 0.0352, 0.506], ["Ta", 0.6374, 0.4329, 0.392], ["Ga", 0.4725, 0.2101, 0.3283], ["O", 0.6125, 0.0289, 0.7478], ["O", 0.8918, 0.6823, 0.394], ["O", 0.0113, 0.3084, 0.4038], ["Ga", 0.3428, 0.4055, 0.4876], ["O", 0.1759, 0.3935, 0.7687], ["O", 0.4798, 0.521, 0.0309], ["O", 0.3693, 0.5533, 0.5231], ["O", 0.1352, 0.6877, 0.3749], ["O", 0.9791, 0.3005, 0.637], ["O", 0.4812, 0.721, 0.1456], ["O", 0.9026, 0.7776, 0.8824], ["Ta", 0.7569, 0.0643, 0.3674], ["Ga", 0.5649, 0.8489, 0.2246], ["O", 0.7272, 0.3667, 0.5529], ["O", 0.546, 0.7392, 0.6319], ["O", 0.4388, 0.9452, 0.6107], ["O", 0.617, 0.5152, 0.7152], ["Ga", 0.1285, 0.803, 0.2486], ["O", 0.5143, 0.1163, 0.9568], ["O", 0.8869, 0.2218, 0.9436], ["O", 0.7556, 0.9034, 0.3285], ["O", 0.6235, 0.1517, 0.2987], ["Ta", 0.721, 0.7736, 0.9503], ["Ga", 0.2157, 0.5614, 0.297], ["O", 0.8521, 0.118, 0.2551], ["O", 0.017, 0.7709, 0.6139], ["Ta", 0.1067, 0.3128, 0.2773], ["O", 0.2533, 0.3026, 0.5685], ["O", 0.9596, 0.3306, 0.1733], ["O", 0.8101, 0.8609, 0.0719], ["O", 0.4268, 0.9178, 0.8282], ["Ga", 0.668, 0.6296, 0.6197], ["Ga", 0.7328, 0.061, 0.6491], ["O", 0.4834, 0.281, 0.1633], ["Ga", 0.9305, 0.2623, 0.788], ["O", 0.6635, 0.6191, 0.9661], ["O", 0.9072, 0.6511, 0.1428], ["Ta", 0.295, 0.955, 0.6997], ["O", 0.8168, 0.6648, 0.6404], ["O", 0.5823, 0.8448, 0.9753], ["O", 0.2136, 0.9341, 0.2742], ["O", 0.3404, 0.3009, 0.938], ["O", 0.3343, 0.1261, 0.7635], ["O", 0.0664, 0.5184, 0.543], ["O", 0.4202, 0.1355, 0.4633], ["O", 0.2267, 0.4125, 0.368], ["Ga", 0.6084, 0.5987, 0.1261], ["Ga", 0.5545, 0.8788, 0.73], ["Ga", 0.0313, 0.6619, 0.4916], ["Ta", 0.8484, 0.7679, 0.2642], ["O", 0.7815, 0.3449, 0.3488], ["O", 0.1305, 0.6488, 0.8076], ["Ga", 0.0234, 0.1477, 0.9954], ["Ta", 0.347, 0.644, 0.0847], ["O", 0.5453, 0.2589, 0.7003], ["Ga", 0.1433, 0.5119, 0.8792], ["O", 0.6876, 0.7281, 0.199], ["Ga", 0.4998, 0.9858, 0.4722], ["O", 0.499, 0.8736, 0.3617], ["O", 0.8423, 0.1335, 0.4953], ["O", 0.2582, 0.5184, 0.9997], ["Ga", 0.1829, 0.897, 0.9738], ["Ta", 0.9503, 0.4952, 0.104], ["O", 0.2099, 0.0355, 0.5784], ["Ga", 0.818, 0.2687, 0.2064], ["O", 0.8168, 0.3896, 0.8139], ["O", 0.3875, 0.1058, 0.2396], ["O", 0.2407, 0.3062, 0.156], ["O", 0.3022, 0.7589, 0.9671], ["O", 0.5497, 0.9868, 0.1356], ["O", 0.7823, 0.1971, 0.7196], ["O", 0.6173, 0.4914, 0.2439], ["Ta", 0.3597, 0.3747, 0.0867], ["O", 0.1, 0.8046, 0.0725], ["O", 0.3011, 0.7774, 0.6664], ["O", 0.7009, 0.8044, 0.7881], ["Ga", 0.9567, 0.8634, 0.0207], ["Ga", 0.2634, 0.1531, 0.4963], ["Ga", 0.2358, 0.2475, 0.8259], ["O", 0.1913, 0.9113, 0.8132], ["O", 0.7094, 0.2357, 0.0873], ["O", 0.0305, 0.99, 0.9684], ["Ta", 0.6792, 0.3465, 0.7139], ["O", 0.6404, 0.5734, 0.4688], ["O", 0.9759, 0.8597, 0.2554], ["O", 0.0876, 0.2032, 0.8585], ["O", 0.7947, 0.4487, 0.0792], ["Ta", 0.2407, 0.067, 0.1987]]}, "run_times": ["r²SCAN and HSE06 on the channel's crystal in our DFT code (8 atoms): 28 s on 16 vCPUs (AMD EPYC).", "melt, quench and vibrations of the glass with PET-MAD, 6 runs (112 atoms): 1,640 to 2,777 s each on 4 vCPUs (AMD EPYC).", "r²SCAN relaxation of the glass in our DFT code, 6 runs (112 atoms): 153 to 510 s each on 16 vCPUs (AMD EPYC, Intel Xeon).", "levels of the glass in our DFT code, once with HSE06 and twice with dielectric-dependent PBE0, 6 runs (112 atoms): 334 to 880 s each on 16 vCPUs (AMD EPYC, Intel Xeon).", "melt and quench of the insulator on the channel with PET-MAD, 10 runs (257 atoms): 969 to 1,777 s each on 16 vCPUs (AMD EPYC, Intel Xeon).", "r²SCAN relaxation of the stack in our DFT code, 10 runs (257 atoms): 211 to 493 s each on 16 vCPUs (AMD EPYC, Intel Xeon)."]}